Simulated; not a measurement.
{"film": "amorphous Ga₂O₃", "guest": "Sb", "method": "Plane-wave PAW DFT in our DFT code, at Γ, in fixed periodic cells with one added atom of the guest. Many starts were proposed by a learned potential, and r²SCAN found every structure here, with a cutoff of 330 eV, coarse grids and a held total spin. Energies are single points at those structures, with a free spin and the program's search for lower electronic states, in r²SCAN, r²SCAN+rVV10 and PBEsol at 570 eV, and in HSE06 and DD-PBE0 at 510 eV. (The cutoffs are smooth, and the program's warnings quote their upper ends, 10% higher.) Another method may prefer another site, spin or path than r²SCAN's. DD-PBE0 is PBE0 with 1/ε∞ of exact exchange, here 0.29. A full shell with a wide gap was tested for a magnetic state only in r²SCAN. There is no spin–orbit coupling, and no thermal or zero-point term. A cell's highest filled and lowest empty Kohn–Sham levels are given where they lie at the guest, shifted for its images, which can put them outside the gap.", "cells": "The film is modelled by 6 periodic cells, with no surface, which were chosen from 8 for a low energy and a wide gap. First the learned potential PET-MAD-S 1.6 quenched them from the melt at a median rate of about 50 K/ps, with springs to keep hot anions from pairing. r²SCAN, in an earlier build of our DFT code, then aged each by keeping whichever of over 100 local disturbances lowered it, and r²SCAN+rVV10 relaxed it to zero stress. This record uses 2 of them.", "check_against_measurements": "We found no measured energy of solution or charge level to check these against. Ten ions' bonds in silica, two silicate glasses and As₂Se₃ were a mean of 3.7% from those in X-ray absorption, and mostly too long, which missed our mark of 3%. The measured ions have compensating charges nearby, which these lack, and six are in a glass of another composition.", "known_errors": "Cells scatter by a median 0.14 eV, and in 10 trials another seed's first search moved the stablest energy by a mean of 0.15 eV (each about 6% of a typical one), and at worst by 0.65 eV. In cells four times as large, 9 energies at charge +1 moved by a mean of 0.02 eV (about 1%), 16 at +2 by 0.10 eV (2%), and 10 at higher charges by 0.25 eV (5%), and at worst by 0.53 eV. About a tenth of charged sites have a potential that is centred away from the guest, and can be further off. VASP's r²SCAN, at the same structures, differed from 21 energies of solution by a mean of 0.04 eV (1.5%). A search twice as hard found a site over 0.1 eV lower for 16 of 81 charges, and ended that much higher for 3. Real films have rarer and deeper sites, and other defects, than a few small cells do, and their density may differ.", "film_alone": {"atoms_in_a_cell": {"Ga": 42, "O": 63}, "density_g_per_cm3": 5.33, "r²SCAN_permittivity_at_Γ_as_a_median_of_three_cells": {"static": 11.27, "optical": 3.47}, "gap_at_Γ_eV": {"r²SCAN": 2.6, "r²SCAN+rVV10": 2.55, "PBEsol": 1.95, "HSE06": 3.78, "DD-PBE0": 4.93}}, "definitions": "An energy of solution is that of moving one atom from its own crystal (rhombohedral Sb, relaxed in each semilocal method on a dense mesh), or from the vacuum, to the lowest site found in a cell. Any electrons go to or from the middle of that method's gap. A real contact sets another Fermi level, and each eV higher adds the charge × 1 eV, so a negative energy needn't mean that the metal dissolves. A charge is the whole cell's, and needn't be the guest's oxidation state. Its images are corrected by Kumagai and Oba's scheme. Charges from −1 to +5 were tried. A learned potential relaxed over 100 starts in a cell, in its voids and its bonds, and at each charge r²SCAN relaxed the lowest few and some others. In cell 1 r²SCAN also started from low sites found there for Pt, Au and Ga. In cell 2 r²SCAN also started from low sites found there for Mn, In and Rh. The guest replaces no atom, so a slow reaction with the film could end lower. A charge has values only if r²SCAN leaves no loose electron, hole or spin in the film in at least half of the cells, though the film's own bonds may take up or give a pair of electrons. A level under 0 or over the gap lies in a band. Two of the film's atoms count as bonded up to 0.33 Å over their covalent radii's sum, unless both are Si, Ge, B or P and they share two or more N, O or C neighbours. A bond is listed as broken or made only if their distance also changes by over 0.5 Å, and a metal's contacts with metals, Si or Ge aren't listed.", "references'_moments_μB": {"the_free_atom": 3.0}, "methods_agree_on": {"the_stablest_charge": true, "the_sign_from_its_crystal": true, "the_sign_from_the_free_atom": true}, "charges_with_no_value": {"−1": "In r²SCAN an electron lies in the film, away from the guest, in most or all of the cells.", "+1": "In r²SCAN an electron lies in the film, away from the guest, in most or all of the cells.", "+2": "In r²SCAN an electron lies in the film, away from the guest, in most or all of the cells."}, "doubts": ["Some of these results are doubtful; see the notes after them."], "notes_on_the_results": {"doubts": ["At charge 0 in cell 2, in r²SCAN, r²SCAN+rVV10, PBEsol, HSE06 and DD-PBE0, an electron lies in the film, away from the guest.", "At charge 0 in cell 2, the program questions the state or energy in HSE06 and DD-PBE0 (gap_may_close).", "At charge 0, the cells' sites rank quite differently in PBEsol, HSE06 and DD-PBE0 than in r²SCAN, so the mean there is probably too high, and its levels unsure.", "At charge +4 in cell 2, in r²SCAN, r²SCAN+rVV10 and PBEsol, a hole lies in the film, or in a new bond between its anions.", "At charge +4 in cell 2, in HSE06 and DD-PBE0, much of the spin lies in the film, away from the guest."]}, "run_times": ["the guest's starting places, by geometry alone, 2 runs: 5 to 11 s each on 4 vCPUs (AMD EPYC 9755).", "relaxations with a learned potential, and not DFT, 28 runs (106 atoms): 4 to 17 s each on one shared H100.", "relaxations at each charge, in r²SCAN at the searches' cutoff, in our DFT code, 2 runs (106 atoms): 115 to 141 s each on one H100.", "relaxations at each charge, in r²SCAN at the searches' cutoff, in our DFT code, 13 runs (106 atoms): 170 to 3,528 s each on 4 vCPUs (AMD EPYC 9755).", "relaxations of the film with the guest taken out, in r²SCAN at the searches' cutoff, in our DFT code, 4 runs (105 atoms): 262 to 1,018 s each on 4 vCPUs (AMD EPYC 9755).", "single points in r²SCAN, with the search for lower states, in our DFT code, 4 runs (105 atoms): 126 to 295 s each on 8 vCPUs (AMD EPYC 9755).", "single points in r²SCAN, then r²SCAN+rVV10, then PBEsol, with the search for lower states, in our DFT code, 14 runs (105 to 106 atoms): 54 to 518 s each on 8 vCPUs (AMD EPYC, AMD EPYC 9755).", "single points in HSE06, then DD-PBE0, with the search for lower states, in our DFT code, 2 runs (105 atoms): 13 s each on one H200.", "single points in HSE06, then DD-PBE0, with the search for lower states, in our DFT code, 12 runs (106 atoms): 14 to 51 s each on one H100.", "the free atom in r²SCAN, in our DFT code (1 atoms): 38 s on 8 vCPUs (AMD EPYC).", "the free atom in r²SCAN+rVV10, in our DFT code (1 atoms): 64 s on 8 vCPUs (AMD EPYC).", "the free atom in PBEsol, in our DFT code (1 atoms): 25 s on 8 vCPUs (AMD EPYC).", "the free atom in HSE06, in our DFT code (1 atoms): 30 s on 8 vCPUs (AMD EPYC).", "the free atom in DD-PBE0, in our DFT code (1 atoms): 58 s on 8 vCPUs (AMD EPYC 9755).", "the guest's own crystal, relaxed in r²SCAN, in our DFT code (2 atoms): 23 s on 8 vCPUs (AMD EPYC).", "the guest's own crystal, relaxed in r²SCAN+rVV10, in our DFT code (2 atoms): 21 s on 8 vCPUs (AMD EPYC).", "the guest's own crystal, relaxed in PBEsol, in our DFT code (2 atoms): 15 s on 8 vCPUs (AMD EPYC)."]}